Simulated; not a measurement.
{"formula": "Cs3BaTc2O8", "space_group": "P-3m1", "property": "a calculation that gave no result", "of": {"calculation": "magnetocrystalline anisotropy", "settings": {"functional": "r2SCAN", "self-consistent": false}}, "method": {"name": "magnetocrystalline anisotropy, for the crystal as relaxed in r²SCAN", "program": "dft"}, "notes": ["The remaining notes are on the crystal's structure and ground state.", "Without a U, r²SCAN can turn an insulating oxide or halide with moments into a metal.", "r²SCAN can give a metal moments that are too large, or that the real one lacks, and can choose the wrong order."], "caution": "The crystal's structure or ground state is in some doubt; see the notes after the results.", "structure": {"cell": {"a": 6.502, "c": 8.418}, "sites": [["Cs", "1a", 0, 0, 0], ["Cs", "2d", "1/3", "2/3", 0.3239], ["Ba", "1b", 0, 0, 0.5], ["Tc", "2d", "1/3", "2/3", 0.775], ["O", "2d", "1/3", "2/3", 0.983], ["O", "6i", 0.1848, 0.8152, 0.6924]], "relaxed_in": "r²SCAN", "starting_structure": "a calculated one from the Alexandria database"}, "ground_state": {"method": "r²SCAN", "program": "dft", "energy_above_hull_meV_per_atom": 51, "magnetic_order": "ferromagnetic", "kind_of_order_is_decided_in_this_method": false}, "notes_on_the_results": {"notes": ["The anisotropy is not settled, since the spins' response to spin–orbit coupling could not be solved.", "The remaining notes are on the crystal's structure and ground state.", "The magnetic order is undecided, since the lowest states are too close to rank with confidence.", "A distortion to a lower symmetry strains the crystal by up to 0.6% and shifts atoms by up to 0.05 Å, which is averaged out in the structure that is given.", "The ground state's Fermi level lies about 0.1 eV below a gap of about 0.7 eV, with 1 hole between them for every 14 atoms."]}, "run_times": {"this_calculation": ["r²SCAN single point with force-theorem magnetic anisotropy, stopped by an error (14 atoms, 144 k-points, spin-polarised): 86 s on 16 vCPUs (Intel Xeon)."]}}